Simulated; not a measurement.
{"formula": "K3Sb", "space_group": "Fm-3m", "property": "surface energy and band edges", "of": {"face": "(1 1 1)", "termination": "half a plane of K, with K at 1.21 Å and Sb at 2.42 Å beneath it as cut"}, "method": {"name": "r²SCAN+rVV10 on a slab", "program": "dft"}, "notes": ["The cut leaves half of one plane on each side, and a face that ends in a whole plane can have very different values.", "The cut breaks 6.6 K–Sb (3.63 Å) bonds per nm², besides 23.0 K–K (3.63 to 4.19 Å) and 9.9 K–Sb (4.19 Å) contacts, for the two new faces together.", "The slab is bare and stoichiometric. A learned potential (PET-OMat) chose its cut and starting positions, from which r²SCAN+rVV10 relaxed it.", "The values leave out spin–orbit coupling.", "The remaining notes are on the crystal's structure and ground state.", "The gap in r²SCAN+rVV10 is typically 20 to 30% too narrow, by our tests.", "With spin–orbit coupling a gap in r²SCAN+rVV10 is usually too narrow, so it needn't be nearer the real one than the gap without."], "caution": "Some of these results are doubtful; see the notes after them.", "structure": {"cell": {"a": 8.382}, "sites": [["K", "4a", 0, 0, 0], ["K", "8c", 0.25, 0.25, 0.25], ["Sb", "4b", 0.5, 0.5, 0.5]], "relaxed_in": "r²SCAN+rVV10", "starting_structure": "a measured one from the Crystallography Open Database", "slab": {"atoms": 24, "thickness_A": 14.5, "surface_cell": {"a": 5.93, "b": 10.27, "gamma": 90.0}}}, "values": {"surface_energy_J_per_m2": null, "ionisation_energy_eV": null, "electron_affinity_eV": null}, "ground_state": {"method": "r²SCAN+rVV10", "program": "dft", "energy_above_hull_meV_per_atom": 0, "magnetic_order": "none"}, "notes_on_the_results": {"notes": ["More than 3.5 Å below the face, neighbouring atoms move 0.5 Å against each other as the slab relaxes, so it may no longer be a piece of this crystal. So its figures are unreliable, and none is given as a value."], "on_the_method": {"known_error": "None applies, since it gives no value."}}, "run_times": {"this_property": ["The learned potential PET-OMat, first guess at the structure, which DFT may not use (4 atoms): 10 s on 4 vCPUs (AMD EPYC).", "The learned potential PET-OMat, screening and relaxations of candidate slabs, 3 runs (at most 128 atoms): from 43 s (1 face) to 2.2 min (9 faces) on 16 vCPUs, summing to 3.9 min.", "r²SCAN+rVV10 relaxation in a fixed cell, 5 runs (cell with vacuum): from 20 s (20 atoms, 6 k-points, 5 steps) to 62 s (48 atoms, 9 k-points, 5 steps) on 16 vCPUs (Intel Xeon), summing to 3.4 min.", "r²SCAN+rVV10 single point, 5 runs (cell with vacuum): from 13 s (28 atoms, 20 k-points) to 87 s (48 atoms, 16 k-points) on 16 vCPUs, summing to 3.2 min.", "r²SCAN+rVV10 single point, 5 runs: from 10 s (4 atoms, 240 k-points) to 57 s (32 atoms, 4 k-points, cell with vacuum) on 4 vCPUs (Intel Xeon), summing to 2.1 min.", "r²SCAN+rVV10 single point with band energies, 2 runs (cell with vacuum): 78 s (28 atoms, 20 k-points, bands at 22 k-points) and 1.7 min (48 atoms, 16 k-points, bands at 16 k-points) on 16 vCPUs (Intel Xeon).", "r²SCAN+rVV10 single point with band energies, 2 runs (4 atoms, bands at 1 k-point): 3 s (5×5×5 k-mesh) and 6 s (4×4×4 k-mesh) on 4 vCPUs (Intel Xeon).", "HSE06 single point, 3 runs: from 7 s (4 atoms, 5×5×5 k-mesh) to 95 s (32 atoms, 4 k-points, cell with vacuum) on 16 vCPUs (Intel Xeon), summing to 2.9 min.", "Together these used 4.5 vCPU-hours.", "These runs were for 3 cuts of its faces together."]}}